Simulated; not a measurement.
{"formula": "KBa2PuO6", "space_group": "P2_1/c", "property": "relaxed structure and formation energy", "method": {"name": "r²SCAN", "program": "dft", "known_error": "On compounds of Pa to Cm in our tests, with or without rVV10, it missed over 50 measured formation enthalpies by 0.07 to 0.08 eV per atom and 147 volumes by 2.2% on average."}, "notes": ["A learned potential took the relaxation's first steps, and DFT finished it. No distortion of lower symmetry was looked for, except any that an order of spins or orbitals brings, so the crystal may be unstable against one.", "The values with spin–orbit coupling rest on a further run, with no atom moved and the spins started along c. All the others leave it out. With Pa to Cm we haven't tested the coupling's effect on the formation energy against measurement, and it can differ much between functionals and between programs.", "The hull is built from a list of measured and predicted phases of these elements, in the same method. Most of those were relaxed by a learned potential and then loosely by DFT, which in a few left the potential's cell as it was.", "In our tests the cohesive energies of Th to Cm missed by up to 1 eV per atom.", "The density takes Pu's mass number as 244.", "A label such as O1 counts that element's sites, in the structure's order.", "The formation energy is relative to bcc K, bcc Ba, distorted δ-Pu (not its usual form, antiferromagnetic in r²SCAN, unlike the real metal) and O₂ molecules.", "Our list of phases has no other structure of this formula, so none was compared.", "A partly filled 5f shell has several states in r²SCAN, and a calculation can end in one that is up to 0.1 eV per atom above the lowest, with another gap and another ranking of the magnetic orders.", "The moments on plutonium are the spins alone, without the orbital moment, which opposes the spin and is usually as large or larger. The real moments on plutonium, and their order, may be quite different, or they may vanish.", "Plutonium has no stable isotope, so this crystal is radioactive.", "With spin–orbit coupling a gap in r²SCAN is usually too narrow, so it needn't be nearer the real one than the gap without.", "r²SCAN can choose the wrong magnetic order, or give one to a crystal that really has none."], "caution": "Some of these results are doubtful; see the notes after them.", "values": {"formation_energy_eV_per_atom": -2.764, "energy_above_hull_meV_per_atom": 0, "cohesive_energy_eV_per_atom": 5.28, "band_gap_eV": 2.29, "gap_is_direct": false, "least_direct_gap_eV": 2.4, "density_g_per_cm3": 6.15, "volume_Å3_per_atom": 17.67, "magnetic_order": "ferromagnetic", "kind_of_order_is_decided_in_this_method": false, "net_moment_μB_per_formula_unit": 1.0, "formation_energy_with_spin_orbit_eV_per_atom": -2.83, "band_gap_with_spin_orbit_eV": 1.67, "dimensions_of_bonding": 3, "is_polar": false, "nearest_neighbours_Å": {"Pu–O": 1.99, "K–O": 2.61, "Ba–O": 2.65}, "neighbours": {"K": "6 O (2 at 2.61, 2 at 2.64 and 2 at 2.69 Å) [KO₆ octahedron, angles 84 to 96°]", "Ba": "8 O at 2.65 to 3.32 Å [1 more O at 3.73 Å]", "Pu": "6 O (2 at 1.99, 2 at 2.00 and 2 at 2.02 Å) [PuO₆ octahedron]", "O1": "1 Pu at 1.99 Å, 1 K at 2.61 Å and 3 Ba (1 at 2.70, 1 at 3.04 and 1 at 3.07 Å)", "O2": "1 Pu at 2.02 Å, 3 Ba (1 at 2.68, 1 at 2.87 and 1 at 3.32 Å) and 1 K at 2.69 Å", "O3": "1 Pu at 2.00 Å, 1 K at 2.64 Å and 2 Ba at 2.65 and 2.71 Å"}, "shortest_distances_of_other_pairs_Å": {"K–Ba": 3.64, "Ba–Pu": 3.68}, "lowest_mixture_of_other_formulas": [{"formula": "Ba2PuO5", "space_group": "C2/c", "share_of_atoms": 0.64, "formation_energy_eV_per_atom": -3.04, "structure_is_from": "Alexandria"}, {"formula": "K5PuO6", "space_group": "C2/m", "share_of_atoms": 0.24, "formation_energy_eV_per_atom": -2.114, "structure_is_from": "Alexandria"}, {"formula": "BaO2", "space_group": "I4/mmm", "share_of_atoms": 0.12, "formation_energy_eV_per_atom": -2.087, "structure_is_from": "the Materials Project"}], "energy_above_that_mixture_meV_per_atom": -60}, "structure": {"cell": {"a": 6.22, "b": 6.435, "c": 10.776, "beta": 125}, "sites": [["K", "2a", 0, 0, 0], ["Ba", "4e", 0.2336, 0.0462, 0.7457], ["Pu", "2d", 0.5, 0, 0.5], ["O", "4e", 0.1994, 0.1715, 0.4597], ["O", "4e", 0.266, 0.7476, 0.4318], ["O", "4e", 0.3891, 0.0513, 0.2877]], "relaxed_in": "r²SCAN", "before_relaxation": {"source": "a calculated one from the Alexandria database", "space_group": "P2_1/c", "cell": {"a": 6.284, "b": 6.535, "c": 10.899, "beta": 124.79}, "sites": [["K", "2a", 0, 0, 0], ["Ba", "4e", 0.231, 0.0475, 0.7441], ["Pu", "2d", 0.5, 0, 0.5], ["O", "4e", 0.1989, 0.1697, 0.46], ["O", "4e", 0.2658, 0.7494, 0.4283], ["O", "4e", 0.3941, 0.0558, 0.2897]]}}, "notes_on_the_results": {"notes": ["The lowest orders that were compared lie within 1 meV per magnetic atom of each other, so in this method the crystal would order only below about 10 K, if at all, unless other pairs of spins couple more strongly.", "Through its 8 O, Ba shares a face with 1 Pu, edges with 4 Ba and 2 Pu, and corners with 6 Ba and 1 Pu. Through its 6 O, Pu shares faces with 2 Ba, edges with 4 Ba, and corners with 2 Ba. That count leaves out K.", "The relaxed crystal is itself among the listed phases, one from Alexandria.", "The magnetic order is undecided, since the lowest states are too close to rank with confidence.", "The gap depends on the order: in r²SCAN and on the same k-points, another state, with opposed spins and no net moment, has a gap that is 0.05 eV wider.", "The band gap runs from the top of the valence bands at Γ in the minority spin to the bottom of the conduction bands at the zone-boundary point k = (0.5, 0.5, −0.5) in the other. The least direct gap within one spin lies at the zone-boundary point k = (0, 0.5, 0). r²SCAN puts the filled 5f levels of plutonium too high and the empty ones too low, so the real gap may be much wider than r²SCAN's, as it was by 1.5 to 2 eV in our tests of three dioxides. Here k is in the reciprocal axes of the conventional cell."]}, "run_times": {"relaxation_and_ground_state": ["The learned potential PET-OMat, first guess at the structure, which DFT may not use (20 atoms): 9 s on 4 vCPUs (AMD EPYC).", "r²SCAN single point, 7 runs (20 atoms): from 29 s (36 k-points, light settings) to 88 s (36 k-points, spin-polarised) on 4 vCPUs (Intel Xeon), summing to 8.6 min.", "r²SCAN single point, 19 runs (spin-polarised): from 16 s (40 atoms, 18 k-points, light settings) to 2.2 min (40 atoms, 60 k-points) on 16 vCPUs, summing to 18 min.", "r²SCAN relaxation (20 atoms, 36 k-points, spin-polarised, 7 steps): 2.6 min on 16 vCPUs (Intel Xeon).", "r²SCAN single point with band energies, 3 runs (20 atoms, spin-polarised): from 18 s (24 k-points, bands at 15 k-points) to 53 s (120 k-points, bands at 85 k-points) on 16 vCPUs, summing to 1.7 min.", "r²SCAN+SOC single point with band energies, 2 runs (20 atoms, 24 k-points): 82 s (bands at 15 k-points) and 4.8 min (with a search for the band edges over many further k-points) on 16 vCPUs (AMD EPYC).", "Together these used 8.3 vCPU-hours."]}}